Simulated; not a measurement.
{"formula": "CsOsO3N", "space_group": "Pnma", "property": "band gap", "method": {"name": "HSE06, without phonons or spin–orbit coupling, but for the values that name the coupling", "program": "dft"}, "notes": ["If this gap lies between the filled and the empty d levels of Os, excitations within that shell can absorb light far below it.", "The change that spin–orbit coupling makes to the gap is from HSE06 made self-consistent with it.", "Coordinates of k are in the reciprocal axes of the conventional cell."], "values": {"band_gap_eV": 4.31, "gap_type": "indirect", "valence_top_at": "Γ", "conduction_bottom_at": "zone-boundary point k = (0, 0.5, 0)", "least_direct_gap_eV": 4.4, "least_direct_gap_at": "Γ", "band_gap_with_spin_orbit_eV": 4.28, "least_direct_gap_with_spin_orbit_eV": 4.35}, "structure": {"cell": {"a": 8.431, "b": 7.274, "c": 8.076}, "sites": [["Cs", "4c", 0.1343, 0.25, 0.1568], ["Os", "4c", 0.1219, 0.25, 0.6601], ["O", "4c", 0.4655, 0.25, 0.9807], ["O", "8d", 0.12, 0.0537, 0.7837], ["N", "4c", 0.2918, 0.25, 0.5519]], "relaxed_in": "r²SCAN", "starting_structure": "a measured one from the Crystallography Open Database"}, "ground_state": {"method": "r²SCAN", "program": "dft", "energy_above_hull_meV_per_atom": 112, "band_gap_eV": 3.33, "band_gap_with_spin_orbit_eV": 3.29, "magnetic_order": "none"}, "notes_on_the_results": {"on_the_method": {"known_error": "In our tests on 13 compounds of Ru, Rh or Os without moments, to which it gave under 2.3 eV, HSE06's gap was always wider than the measured one, by 0.35 eV on average."}}, "run_times": {"this_property": ["HSE06 single point with band energies (24 atoms, 3×3×3 k-mesh, bands at 7 k-points): 64 s on 16 vCPUs (AMD EPYC).", "HSE06 single point (24 atoms, 8 k-points): 14 s on 16 vCPUs (AMD EPYC).", "HSE06+SOC single point (24 atoms, 8 k-points): 76 s on 16 vCPUs (AMD EPYC).", "Together these used 41 vCPU-minutes."]}}